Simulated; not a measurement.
{"property": "capture of carriers at a defect's level", "host": "rutile SnO₂", "formula": "SnO2", "space_group": "P4_2/mnm", "defect": "Re on a site of Sn", "symbol": "Re_Sn", "level": "(+2/+1)", "series": ["Capture at the levels of Re_Sn in rutile SnO₂", "Capture at the (+2/+1) level of Re_Sn in rutile SnO₂, alone and with a neighbouring defect", "Capture at the (+2/+1) level of defects on a site of Sn in rutile SnO₂", "Capture at the (+2/+1) level of Re on a cation's site, in several hosts"], "method": "Every value is calculated by DFT, and not measured, in our plane-wave PAW DFT code. Each is under its method's name: the screened hybrid HSE06; DD-r²SCAN, which is r²SCAN with a share of 1/ε∞ = 0.243 of unscreened exact exchange; the middle-range hybrid HISS; or plain r²SCAN, whose gap is too narrow. The cell has 120 sites, on r²SCAN's lattice, with one mean-value k-point and smooth cutoffs centred on 510 eV (HSE06 and HISS) and 540 eV (DD-r²SCAN and r²SCAN). Each charge's start came from a search of many sites, shapes and spins in r²SCAN and HSE06. HSE06 relaxed those starts. To find two states that a downhill path joins, one charge's structure is then given the other charge and relaxed. Each method relaxed both states at those spins, and followed each along the line through the minima, with closed shells kept unpolarised. Lower electronic states were searched for at both minima's structures, and not at the other points. The points take a looser SCF tolerance than the default, which moved a test's energy by under 0.2 meV. Where the carrier leaves its orbital on the defect, the difference of the two curves is extended as a straight line. Levels have Kumagai and Oba's correction (Phys. Rev. B 89, 195205), and count from that method's own band edges. The ions beyond the cell are added, as a second vibration that a point charge displaces, to the relaxation energies, Huang–Rhys factors, light, barriers and cross-sections. Cross-sections follow Alkauskas, Yan and Van de Walle (Phys. Rev. B 90, 075202), on each method's anharmonic curves. All take HSE06's electron–phonon coupling with the bands within 26 meV of the edge, uncorrected for the cell's charge, and a point charge's Sommerfeld factor at HSE06's harmonic mean mass. That analysis is by our own code. There is no spin–orbit coupling, dispersion term, vibrational entropy or narrowing of the gap by vibrations.", "lab_check": {"result": "This kind missed most of the marks that were set before it was compared with measurements. Only its levels passed. The figures are HSE06's, mostly for Si, Ge and GaN, and no gate oxide or silicon nitride was checked.", "levels": "Passed in HSE06 and DD-r²SCAN, and missed in the other two. 55 of 57 were found, and missed by 0.13 eV on average (10% of the gap), and by up to 0.67. DD-r²SCAN's missed by 0.13, HISS's by 0.18 and r²SCAN's by 0.28. Differences within a host missed by 0.14 eV, which is 90% of their mean size, though those over 0.2 eV had the right sign in 93% of pairs. The only three in oxides (Ga₂O₃ and ZnO) were all about 0.4 eV too shallow (34 to 71% of their depth). HSE06's gaps of GaN and AlN are 8% too narrow, and the other hybrids' 5 to 16% too wide. Oxides' gaps may be further off.", "relaxation_energies": "Missed. 20 were too large by 0.17 eV on average (53% of the measured mean), as an offset and not a factor, and the other hybrids' were larger still. In GaN about 0.07 eV of that comes from how the measured ones are defined. Changes within a host were good to 28%, and those over 0.1 eV had the right sign in 96% of pairs. Ten phonon energies were 37% too low, largely as they leave out the ions beyond the cell.", "light": "Missed. All 16 energies were too low, by 0.45 eV on average (17%; DD-r²SCAN's missed by 12% and HISS's by 11%) and by up to 1.3 in ZnO, though changes over 0.2 eV within a host all had the right sign. Ten widths in GaN were within 11% on average, but their order was unreliable.", "cross_sections": "Missed badly. 30 of 44 got a value. The 16 that release under three times their relaxation energy were off by a median factor of 10, and by up to 10⁵. The other 14 were off by a median factor of about 6,000, and by up to 10¹⁰ or more, nearly all too low, as were all 7 at attractive centres.", "barriers": "Missed. The cross-sections' own had a value for only 11, which missed by 0.02 eV on average, or as much as their size. Of the 16 classical barriers on the curves, 8 were under 0.1 eV, and the rest were 0.12 to 2.3 eV. So a high barrier or a small cross-section here doesn't show that the real capture is slow."}, "known_error": "A random sample, of 69 levels of 25 defects, was repeated in HSE06 in a cell about twice as large, at one k-point. In gaps over 2 eV the levels moved by 0.3% of the gap on average, the relaxation energies by 1.5% of their mean and the barriers by 5% of theirs. In narrower gaps those were 1.3%, 7% and 27%, the last mostly in a few cases. Cross-sections typically moved under twofold, but at worst by over 10⁵ (in Ge). By the later, fuller set of those repeats, about one in nine distances between the minima, and one in seven Huang–Rhys factors, moved by 10% or more. Searching 26 crossings in all coordinates changed their barriers by about 20% of their mean, and lowered 5 by over 0.1 eV. In a small cell, VASP's HSE06 repeated 172 sums of the two relaxation energies to 0.3% of their mean in the wider gaps, and to 0.5% in the narrower. In one more it ended in another electronic state, and was 55% higher. A barrier that rests on an extended curve is rough. Searching 47 defects again, with three times the random moves, found a state that was over 0.1 eV lower at 5 of their 154 stable charges (3%), all in oxides.", "definitions": "Q is the mass-weighted distance along the straight line from the higher charge's minimum (x = 0) to the lower's (x = 1). A charge's relaxation energy is its energy at the other's structure above its own minimum. Its phonon energy is from the cell's curvature along Q about that minimum, and its Huang–Rhys factor counts the phonons in its relaxation. A barrier on the curves is the least classical energy at which the two states meet, with the carrier at its band's edge. Tunnelling or a crossing off the line can make a real activation energy far lower, and a repulsive centre's field adds to it. Marcus's is (released − λ)²/4λ, for the mean relaxation energy λ, where the two are within twofold. A capture is inverted if it releases more than the final charge's relaxation energy. Light's energies are vertical ones, between the level and that band's edge. They're given where they lie in the gap and both charges keep the carrier on the defect, and don't show that it glows. A width is at half height, for a Gaussian. It takes one vibration along the line for all those in the cell, and so is narrower than they would give wherever soft and stiff ones both take part. A cross-section is for direct capture by many phonons alone, into one final structure, and is the coefficient over √(3kT/m), with the density-of-states mass. It leaves out capture through excited or hydrogen-like states, other vibrations, Auger capture and light, so a real one can be far larger. The carrier is taken to be in its band, though many oxides trap holes by themselves. A host's atom between the sites, with an empty site beside it, has sometimes just swung aside by about 1 Å, with its bonds whole. A small v is a vacancy.", "band_gap_eV": {"HSE06": 2.86, "DD-r²SCAN": 3.99, "HISS": 4.05, "r²SCAN": 1.78}, "level_above_valence_band_eV": {"HSE06": 1.78, "DD-r²SCAN": 2.12, "HISS": 2.09, "r²SCAN": 1.14}, "distance_between_the_minima_u½Å": {"HSE06": 1.42, "DD-r²SCAN": 1.45, "HISS": 1.5, "r²SCAN": 1.27}, "longest_move_of_an_atom_Å": {"HSE06": 0.08, "DD-r²SCAN": 0.08, "HISS": 0.09, "r²SCAN": 0.07}, "part_of_each_relaxation_energy_from_ions_beyond_the_cell_eV": 0.28, "states": [{"charge": 2, "net_spin_μB": 1, "structure_in_HSE06": "One Re lies on a 6-fold site of Sn, with 6 O at 1.89 to 1.93 Å.", "relaxation_energy_eV": {"HSE06": 0.86, "DD-r²SCAN": 0.92, "HISS": 0.98, "r²SCAN": 0.74}, "phonon_energy_meV": {"HSE06": 50, "DD-r²SCAN": 51, "HISS": 52, "r²SCAN": 49}, "Huang_Rhys_factor": {"HSE06": 15.0, "DD-r²SCAN": 16.0, "HISS": 17.0, "r²SCAN": 13.0}}, {"charge": 1, "net_spin_μB": 2, "structure_in_HSE06": "One Re lies on a 6-fold site of Sn, with 6 O at 1.94 to 2.01 Å.", "relaxation_energy_eV": {"HSE06": 0.82, "DD-r²SCAN": 0.88, "HISS": 0.94, "r²SCAN": 0.73}, "phonon_energy_meV": {"HSE06": 48, "DD-r²SCAN": 50, "HISS": 51, "r²SCAN": 48}, "Huang_Rhys_factor": {"HSE06": 15.0, "DD-r²SCAN": 16.0, "HISS": 17.0, "r²SCAN": 13.0}}], "electron_capture": {"reaction": "Re_Sn(+2) + e⁻ → Re_Sn(+1)", "centre": "attractive", "energy_released_eV": {"HSE06": 1.08, "DD-r²SCAN": 1.87, "HISS": 1.96, "r²SCAN": 0.64}, "barrier_on_the_curves_eV": {"HSE06": 0.02, "r²SCAN": 0.0}, "Marcus's_barrier_eV": {"HSE06": 0.02, "DD-r²SCAN": 0.26, "HISS": 0.26, "r²SCAN": 0.0}, "emitted_light_eV": {"HSE06": 0.25, "DD-r²SCAN": 0.99, "HISS": 1.02}, "its_width_at_0_K_eV": {"DD-r²SCAN": 0.52, "HISS": 0.54}, "absorbed_light_that_frees_the_carrier_eV": {"HSE06": 1.93, "DD-r²SCAN": 2.79, "HISS": 2.94, "r²SCAN": 1.37}, "doubts_on_the_cross_section": "The coupling along the line is very weak, as it is where symmetry forbids it, so other vibrations, or a band just past the edge, may carry the capture. An attractive centre often captures much faster through its hydrogen-like states.", "direct_multiphonon_cross_section_at_300_K_cm²": {"HSE06": 1.8e-19, "DD-r²SCAN": 6.7e-22, "HISS": 6.9e-22, "r²SCAN": 2e-19}, "its_range_among_the_hybrids_in_decades": 2.4, "in_HSE06": {"coupling_eV_per_u½Å": 0.0001, "coupling_taken_at": "Re_Sn(+1)", "Sommerfeld_factor_at_300_K": 14.0, "coefficient_at_300_K_cm³_per_s": 4.5e-12, "cross_section_cm²": {"150 K": 3.5e-19, "450 K": 1.3e-19}, "its_activation_energy_near_300_K_eV": -0.02}}, "hole_capture": {"reaction": "Re_Sn(+1) + h⁺ → Re_Sn(+2)", "centre": "repulsive", "energy_released_eV": {"HSE06": 1.78, "DD-r²SCAN": 2.12, "HISS": 2.09, "r²SCAN": 1.14}, "barrier_on_the_curves_eV": {"r²SCAN": 0.06}, "Marcus's_barrier_eV": {"HSE06": 0.27, "DD-r²SCAN": 0.41, "HISS": 0.33, "r²SCAN": 0.06}, "emitted_light_eV": {"HSE06": 0.93, "DD-r²SCAN": 1.2, "HISS": 1.11, "r²SCAN": 0.4}, "its_width_at_0_K_eV": {"HSE06": 0.53, "DD-r²SCAN": 0.54, "HISS": 0.56}, "absorbed_light_that_frees_the_carrier_eV": {"HSE06": 2.61, "DD-r²SCAN": 3.0, "HISS": 3.03}, "doubts_on_the_cross_section": "With the coupling at Re_Sn(+1) instead, HSE06 gives 6.8e-23 cm².", "direct_multiphonon_cross_section_at_300_K_cm²": {"HSE06": 7.1e-21, "DD-r²SCAN": 3.9e-22, "HISS": 1.7e-21, "r²SCAN": 3.5e-19}, "its_range_among_the_hybrids_in_decades": 1.3, "in_HSE06": {"coupling_eV_per_u½Å": 0.02, "coupling_taken_at": "Re_Sn(+2)", "Sommerfeld_factor_at_300_K": 0.00067, "coefficient_at_300_K_cm³_per_s": 7e-14, "cross_section_cm²": {"150 K": 3.6e-22, "450 K": 4.6e-20}, "its_activation_energy_near_300_K_eV": 0.12}}, "agreement_between_methods": {"the_level_lies": {"in the gap's upper half": "HSE06, DD-r²SCAN, HISS and r²SCAN"}, "the_lower_barrier_on_the_curves_is": {"the electron's": "HSE06, DD-r²SCAN and r²SCAN", "neither, within 0.05 eV or both too high": "HISS"}, "the_electron's_capture_is": {"inverted": "HSE06, DD-r²SCAN and HISS", "not inverted": "r²SCAN"}, "the_hole's_capture_is": {"inverted": "HSE06, DD-r²SCAN, HISS and r²SCAN"}, "range_of_λ_among_the_hybrids_as_percent_of_its_mean": 14}, "atoms_in_HSE06": {"orbital_that_takes_the_carrier": "By Löwdin's projections at x = 0.5 and one k-point, which can make like atoms differ, it has 57% on Re1 (mostly d), 8% on O4 (mostly p) and 8% on O5 (mostly p), and 1% on the half of the atoms that is furthest from the defect.", "bonds_and_near_distances_that_change_most_Å_from_+2_to_+1": ["Sn4–O1 2.219 → 2.139", "Sn2–O2 2.219 → 2.139", "Sn1–O1 2.219 → 2.139", "Sn3–O2 2.219 → 2.139", "O4–Re1 1.933 → 2.011", "O5–Re1 1.933 → 2.011"], "columns": "atom | place at x = 0, in Å from the defect's middle | move to x = 1, in Å | moments at x = 0 and 1, in μB | Bader charges likewise", "nearest_atoms": ["Re1 | 0.00 0.00 0.00 | 0.00 0.00 0.00 | 0.77 1.52 | 3.01 2.72", "O1 | -1.33 -1.34 0.00 | -0.05 -0.05 0.00 | -0.01 0.03 | -1.17 -1.23", "O2 | 1.33 1.34 0.00 | 0.05 0.05 0.00 | -0.01 0.03 | -1.17 -1.23", "O3 | -0.88 0.88 1.48 | 0.00 0.01 0.01 | 0.03 0.03 | -1.19 -1.22", "O4 | -0.88 0.88 -1.48 | -0.03 0.03 -0.07 | 0.03 0.08 | -1.19 -1.25", "O5 | 0.88 -0.88 1.48 | 0.03 -0.03 0.07 | 0.03 0.08 | -1.19 -1.25", "O6 | 0.88 -0.88 -1.48 | 0.00 -0.01 -0.01 | 0.03 0.03 | -1.19 -1.22", "Sn1 | -2.40 -2.40 -1.63 | 0.01 0.03 0.02 | 0.00 0.01 | 2.63 2.63", "Sn2 | 2.40 2.40 -1.63 | -0.02 -0.02 0.02 | 0.00 0.01 | 2.63 2.63", "Sn3 | 2.40 2.40 1.63 | -0.01 -0.03 -0.02 | 0.00 0.01 | 2.63 2.63", "Sn4 | -2.40 -2.40 1.63 | 0.02 0.02 -0.02 | 0.00 0.01 | 2.63 2.63"]}, "curves_in_HSE06": {"columns": "x | Q in u½Å | the cell's energy in eV above its own minimum, of Re_Sn(+2) | of Re_Sn(+1). Brackets mark a point that the curve leaves out, as one charge's electrons are changing their state there or before it, and a dash one that wasn't obtained.", "points": ["-2.01 | -2.85 | 2.614 | –", "-1.49 | -2.12 | 1.411 | –", "-0.99 | -1.41 | 0.608 | (1.928)", "-0.49 | -0.69 | 0.144 | 1.199", "0.00 | 0.00 | 0.000 | 0.541", "0.25 | 0.35 | 0.037 | 0.307", "0.50 | 0.71 | 0.146 | 0.138", "0.75 | 1.06 | 0.326 | 0.035", "1.00 | 1.42 | 0.577 | 0.000", "1.50 | 2.13 | 1.294 | 0.145", "2.02 | 2.87 | 2.320 | 0.605", "2.55 | 3.61 | (3.538) | 1.404", "3.09 | 4.39 | – | 2.605"]}, "host_crystal": {"primitive_cell_Å": ["0.0000 0.0000 3.2007", "4.7596 0.0000 0.0000", "0.0000 4.7596 0.0000"], "supercell_matrix": [[-2, 2, -1], [2, -1, -2], [-2, -2, 1]], "nearest_image_Å": 12.4, "means_over_directions_in_r²SCAN": {"optical_permittivity": 4.12, "static_permittivity": 11.2, "mean_longitudinal_optical_phonon_meV": 79}, "masses_of_one_band_and_valley_in_HSE06": {"electron": {"density_of_states": 0.23, "harmonic_mean": 0.23}, "hole": {"density_of_states": 1.4, "harmonic_mean": 1.4}}}, "run_times": ["HSE06 relaxation and search for lower electronic states in our DFT code, 3 runs (120 atoms): 22 to 45 s each on one H100.", "HSE06 in our DFT code: both charges' relaxations, the points of both curves, and the searches for lower electronic states (120 atoms): 206 s on one H100.", "HSE06 relaxation of the perfect supercell, and band edges in the primitive cell, in our DFT code (120 atoms): 16 s on one H200.", "HSE06 electron–phonon couplings with the band edges in our DFT code (120 atoms): 128 s on one H100.", "DD-r²SCAN in our DFT code: both charges' relaxations, the points of both curves, and the searches for lower electronic states (120 atoms): 271 s on one H100.", "DD-r²SCAN relaxation of the perfect supercell, and band edges in the primitive cell, in our DFT code (120 atoms): 12 s on one H200.", "HISS in our DFT code: both charges' relaxations, the points of both curves, and the searches for lower electronic states (120 atoms): 283 s on one H100.", "HISS relaxation of the perfect supercell, and band edges in the primitive cell, in our DFT code (120 atoms): 22 s on one H200.", "r²SCAN in our DFT code: both charges' relaxations, the points of both curves, and the searches for lower electronic states (120 atoms): 902 s on 32 vCPUs (AMD EPYC 9755).", "r²SCAN relaxation of the perfect supercell, and band edges in the primitive cell, in our DFT code (120 atoms): 14 s on 32 vCPUs (Intel Xeon)."]}